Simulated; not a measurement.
{"formula": "NaEu3Ti4O12", "space_group": "Pm", "property": "electric field gradients and quadrupole couplings", "method": {"name": "r²SCAN", "program": "dft", "known_error": "In our tests on 74 crystals, none a known magnet or with a U, 83 quadrupole couplings lay typically 10% from the measured ones, but small ones can be far off, and in four salts with nearly degenerate d orbitals Fe's Mössbauer splittings were mostly 1.6 to 3 times too large."}, "notes": ["The gradients are for atoms at rest. Vzz is the tensor's principal value of largest size. A coupling is the size of eQVzz/h, for the isotope's tabulated quadrupole moment Q (Stone, IAEA, INDC(NDS)-0833, 2021). A site's number counts its element's sites in the structure's order.", "Spin–orbit coupling is left out, which can move the gradients at and beside Eu. In our tests it moved some heavy elements' by next to nothing, and Bi's in Bi₂Se₃ by over half.", "The gradients are those of the magnetic state, whose order, uneven filling of the orbitals or slight distortion can give a site a gradient or an asymmetry that the structure's symmetry forbids. Where it makes a site's atoms differ, the largest is given. An NQR line leaves out the hyperfine field of that order, which would split it.", "The remaining notes are on the crystal's structure and ground state.", "r²SCAN can make the volume of a compound of divalent Eu 5% too small.", "r²SCAN can choose the wrong magnetic order in a metal."], "caution": "Some of these results are doubtful; see the notes after them.", "structure": {"cell": {"a": 5.457, "b": 7.735, "c": 5.477, "beta": 90.12}, "sites": [["Na", "1a", -0.0064, 0, 0.0127], ["Eu", "1a", 0.4921, 0, 0.5004], ["Eu", "1b", 0.5006, 0.5, 0.548], ["Eu", "1b", 0.9912, 0.5, 0.0521], ["Ti", "2c", 0.4897, 0.2442, 0.0261], ["Ti", "2c", 0.9943, 0.2466, 0.5313], ["O", "1a", 0.5585, 0, 0.0151], ["O", "1a", 0.9437, 0, 0.5383], ["O", "1b", 0.0577, 0.5, 0.5006], ["O", "1b", 0.44, 0.5, 0.0166], ["O", "2c", 0.2235, 0.218, 0.2377], ["O", "2c", 0.288, 0.2304, 0.729], ["O", "2c", 0.7197, 0.2787, 0.298], ["O", "2c", 0.7782, 0.2901, 0.7923]], "relaxed_in": "r²SCAN", "starting_structure": "a guess, made by putting other elements into another crystal's structure, and relaxing or resizing it with learned potentials"}, "values": {"sites": {"Na": {"Vzz_1e21_V_per_m2": -0.91, "asymmetry": 0.53, "Vzz_axis": "at 31° to its shortest bond (to O)", "isotope": "23Na", "quadrupole_coupling_size_MHz": 2.29, "highest_NQR_line_MHz": 1.2}, "Eu1": {"Vzz_1e21_V_per_m2": null}, "Eu2": {"Vzz_1e21_V_per_m2": null}, "Eu3": {"Vzz_1e21_V_per_m2": null}, "Ti1": {"Vzz_1e21_V_per_m2": 0.5, "asymmetry": 0.1, "isotope": "49Ti", "quadrupole_coupling_size_MHz": 2.99, "highest_NQR_line_MHz": 0.64}, "Ti2": {"Vzz_1e21_V_per_m2": 0.81, "asymmetry": 0.9, "isotope": "49Ti", "quadrupole_coupling_size_MHz": 4.82, "highest_NQR_line_MHz": 0.943}, "O1": {"Vzz_1e21_V_per_m2": -2.23, "asymmetry": 0.03, "isotope": "17O", "quadrupole_coupling_size_MHz": 1.38, "highest_NQR_line_MHz": 0.414}, "O2": {"Vzz_1e21_V_per_m2": -1.43, "asymmetry": 0.66, "isotope": "17O", "quadrupole_coupling_size_MHz": 0.884, "highest_NQR_line_MHz": 0.248}, "O3": {"Vzz_1e21_V_per_m2": 1.81, "asymmetry": 0.71, "isotope": "17O", "quadrupole_coupling_size_MHz": 1.12, "highest_NQR_line_MHz": 0.311}, "O4": {"Vzz_1e21_V_per_m2": 1.53, "asymmetry": 0.3, "isotope": "17O", "quadrupole_coupling_size_MHz": 0.95, "highest_NQR_line_MHz": 0.28}, "O5": {"Vzz_1e21_V_per_m2": -1.69, "asymmetry": 0.23, "isotope": "17O", "quadrupole_coupling_size_MHz": 1.05, "highest_NQR_line_MHz": 0.311}, "O6": {"Vzz_1e21_V_per_m2": 1.64, "asymmetry": 0.24, "isotope": "17O", "quadrupole_coupling_size_MHz": 1.01, "highest_NQR_line_MHz": 0.3}, "O7": {"Vzz_1e21_V_per_m2": -1.88, "asymmetry": 0.63, "isotope": "17O", "quadrupole_coupling_size_MHz": 1.16, "highest_NQR_line_MHz": 0.327}, "O8": {"Vzz_1e21_V_per_m2": 1.32, "asymmetry": 0.54, "isotope": "17O", "quadrupole_coupling_size_MHz": 0.818, "highest_NQR_line_MHz": 0.234}}}, "ground_state": {"method": "r²SCAN", "program": "dft", "energy_above_hull_meV_per_atom": 0, "magnetic_order": "ferromagnetic", "kind_of_order_is_decided_in_this_method": false}, "notes_on_the_results": {"notes": ["In 10²¹ V/m², Vzz comes out as +6.26 (asymmetry 0.64) at Eu1, +6.06 (asymmetry 0.78) at Eu2 and −11.9 (asymmetry 0.48) at Eu3. That isn't given as a value, since the f shell isn't half full, and this calculation can't be relied on for which of its orbitals are filled.", "At Ti1, Ti2, O1, O2, O3, O4, O5, O6, O7 and O8, a coarser mesh of k-points may change the gradient by up to a quarter, or by 0.04 × 10²¹ V/m² where it is small.", "Where the asymmetry is near 1, Vzz's sign and axis say little.", "The remaining notes are on the crystal's structure and ground state.", "The magnetic order is undecided, since the lowest states are too close to rank with confidence.", "r²SCAN puts europium's filled 4f states too high, which often closes a gap, and then makes its magnetic order unreliable. In that functional the crystal's electrons nearly fill whole bands, so the real one may well be a semiconductor."]}, "run_times": {"this_property": ["r²SCAN single point with electric field gradients, 2 runs (20 atoms, spin-polarised): 29 min (392 k-points) and 32 min (810 k-points) on 32 vCPUs (Intel Xeon)."]}}